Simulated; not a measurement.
{"formula": "Cu2MgO4", "space_group": "I4_1/a", "property": "point defect", "of": {"defect": "Cu on Mg's site"}, "method": {"name": "r²SCAN supercell at one k-point, searched from several starting structures in PBEsol, relaxed in VASP, given its energies by single points in our DFT code, corrected for its size, and set against HSE06's band edges", "program": "VASP 6.6.1 for the supercells' structures, with our DFT code for their energies, our DFT code for the band edges and the permittivity, and pydefect 0.10.1 for the correction", "known_error": "This sort of defect wasn't checked systematically, but donors' levels deeper than 0.1 eV were 0.4 eV from measured ones on average, and anion vacancies' 0.6 eV; formation energies were 0.5 eV off for Schottky and Frenkel pairs, nearly all in halides, and a like calculation of neutral oxygen vacancies was 0.8 eV off. All those tests but the oxygen vacancies' had VASP's energies for the supercells, and not our DFT code's. The cells weren't relaxed again in our DFT code, which would usually change the energies only slightly."}, "notes": ["Charges from +3 to −1 were calculated, in a supercell of 84 atoms whose images lie 9.7 Å apart. There, at one mean-value k-point, away from Γ, VASP relaxed 21 defect structures with PBEsol, and then, with r²SCAN, the best at each charge that the defect held. A relaxation stops, often at its first step in the second functional, once it is predicted to gain under 4 meV more in the first or 8 meV in the second, and that gain is counted. One that runs out of steps may have up to 50 meV left. The size correction (after Kumagai and Oba) uses a static permittivity of 11 to 24 by axis.", "Each charge's spin was chosen at a k-point that splits degenerate levels, and in PBEsol unless another came close there, so a higher one may be the true one. Only the nearest neighbours are listed, so longer bonds may be left out.", "The remaining notes are on the crystal's structure and ground state.", "In our tests on oxides and fluorides of Cu or Ag that is beyond divalent, the gap in r²SCAN was typically 45 to 65% narrower than HSE06's, which may itself be too wide."], "caution": "Some of these results are doubtful; see the notes after them.", "values": {"host_band_gap_eV": 2.12, "stable_charges": null, "transition_levels": [{"charges": "+3/+1", "above_valence_band_eV": null, "below_conduction_band_eV": null}, {"charges": "+1/0", "above_valence_band_eV": null, "below_conduction_band_eV": null}], "formation_energy_with_fermi_level_at_valence_band_top_eV": {"+3": null, "+1": null, "0": 0.67, "-1": 2.91}, "formation_energy_with_fermi_level_in_mid_gap_eV": null, "growth_for_these_energies": {"chemical_potentials_from_elements_at_0_K_eV": {"Cu": -1.56, "Mg": -5.95}, "in_equilibrium_with": ["the phases into which the crystal would decompose, in its place", "solid Cu₃O₄ (structure by analogy)", "solid MgO from the Materials Project"]}, "unpaired_electrons": {"+3": null, "+1": 2, "0": 1}}, "structure": {"origin_choice": 2, "cell": {"a": 5.368, "c": 9.313}, "sites": [["Cu", "8c", 0, 0, 0], ["Mg", "4b", 0, 0.25, 0.625], ["O", "16f", 0.1569, 0.0468, 0.8272]], "relaxed_in": "r²SCAN", "starting_structure": "a calculated one from the Alexandria database"}, "ground_state": {"method": "r²SCAN", "program": "our DFT code", "energy_above_hull_meV_per_atom": 12, "magnetic_order": "none"}, "notes_on_the_results": {"notes": ["Aligned by the mean electrostatic potential, HSE06's valence-band top lies 0.93 eV below r²SCAN's, and its conduction-band bottom 0.33 eV above r²SCAN's, whose gap is 0.86 eV with the supercell's settings. Unless it is said below, a deep level stays put while those edges move, so its depth changes by that edge's shift.", "The formation energies and levels are from single points in our DFT code with r²SCAN, at the same k-point, on the structures that VASP relaxed: the perfect cell's and the defect's at charges of +3, +2, +1, 0 and −1. The elements' energies are our DFT code's too, as the chemical potentials are. The structures, the spins, the orbitals that decide which states count and the relaxation that follows a capture are VASP's. So are r²SCAN's own gap and band edges above.", "No negative state was found to be stable in the gap (though the crossing (0/−1) lies only 0.12 eV inside the conduction band).", "At a charge of +1, with two unpaired electrons and 40% of the atoms' spin on one Cu, it has 8 O at 2.07 to 2.37 Å, where Mg had 8 O at 2.19 to 2.33 Å. At a charge of 0, with one unpaired electron and 57% of the atoms' spin on one Cu, it has 7 O at 2.03 to 2.53 Å, where Mg had 8 O at 2.19 to 2.33 Å (of which 1 O is now 2.54 Å away). At a charge of +3, with two unpaired electrons and 41% of the atoms' spin on one Cu, it has 7 O at 1.93 to 2.48 Å, where Mg had 8 O at 2.19 to 2.33 Å (of which 1 O is now 2.80 Å away), and lies 0.4 Å off the site, and one O atom has moved 0.8 Å off its site, and two O have formed a bond of 1.52 Å.", "By these energies the crystal can't form from O₂ at 1000 K and 1 bar (−1.10 eV for O), so, of the growths that its competing phases allow, the one that needs the least of that gas is taken, whether or not it is the best. These energies put the crystal 10 meV per atom above its competing phases of other formulas, which is within the functional's error, so it is taken as level with them, which narrows the chemical potentials' range or fixes them.", "The following capture's numbers are only for information, and aren't settled, since the energy of one of its two charges isn't. At a charge of 0 the defect can capture a hole from the valence-band top, which frees 1.21 eV. The atoms then move, by 1.7 amu^½ Å in mass-weighted distance, and give 0.16 eV to phonons, so the emission peaks at 1.05 eV. Of that relaxation, 0.07 eV is the correction for the cell's size, mostly for the ions' polarisation beyond it. The motion and its forces are only those within the cell. By the forces that set off that motion, the phonons' mean energy is 43 meV. That makes the band 0.20 eV wide at half its height in the cold, and 0.24 eV at 300 K. The classical barrier to capture and the Huang–Rhys factor are too sensitive to the small forces that were left on the initial structure to be given. Any error in HSE06's gap passes into these energies. Stiff modes rule the phonons' mean energy, so a Huang–Rhys factor made from it would be a lower bound. This isn't the light of a transition within Cu's own d or f shells, which wasn't calculated. In our tests in GaN, this method's emission peaks were 0.15 to 0.9 eV too low.", "Where Cu has a partly filled d or f shell, its levels are less sure, since r²SCAN misplaces such a shell. At a charge of +3 a state with four unpaired electrons lay lowest in PBEsol, but had some of its charge in a band. So the one that was kept, with two unpaired electrons, may be an excited state, and that charge more stable than it seems.", "This method gives each carrier all of its band edge's move from r²SCAN to HSE06, or none of it, though a carrier may really take a part. Carriers that several atoms near the defect share are given none, which may leave the calculated state too low at a charge of +3, +2 and +1. Carriers in a wide orbital are given all of it, which raises the calculated state by 0.9 eV at a charge of +2, and may be too much. So the energy at a charge of +3, +2 or +1 turns on that, and isn't settled. That leaves the list of stable charges and the levels (+3/+1) and (+1/0) unsettled.", "These numbers aren't settled, and are only for information. The charges that came out stable are +3, +1 and 0. With the Fermi level at the valence-band top, the formation energy came out at −0.90 eV at a charge of +3, −0.17 eV at +2 and −0.54 eV at +1. Counted from the valence-band top, the runs put the level (+3/+1) at 0.18 eV and the level (+1/0) at 1.21 eV. In mid-gap the formation energy came out at 0.52 eV."]}, "run_times": {"this_property": ["Our DFT code, r²SCAN single point (14 atoms, 75 k-points): 3 s on 4 vCPUs (AMD EPYC).", "Our DFT code, HSE06 single point with band energies (14 atoms, 5×5×5 k-mesh, bands at 1 k-point): 47 s on 16 vCPUs (Intel Xeon).", "Our DFT code, r²SCAN single point with band energies (14 atoms, 128 k-points, bands at 4 k-points): 4 s on 4 vCPUs (AMD EPYC).", "Our DFT code, r²SCAN DFPT Γ-point phonons, permittivity and Born charges with their ground state (14 atoms, 6×6×6 k-mesh, further k-points of its own for the field's response): 47 s on 16 vCPUs (AMD EPYC).", "pydefect, finite-size charge corrections, 26 runs: 2 to 3 s each on 4 vCPUs, summing to 59 s.", "Our DFT code, r²SCAN single point, 6 runs (84 atoms, 1 k-point): from 37 s to 2.5 min (spin-polarised, charged cell) on 4 vCPUs (Intel Xeon), summing to 9.4 min.", "Its runs, timed or not, include those on the perfect crystal, and any on an element, but not those behind its hull of competing phases."]}}